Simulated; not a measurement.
{"reaction": "[Cu(C₂H₃O₃)(H₂O)₄]⁺ + e⁻ ⇌ [Cu(C₂H₃O₃)(H₂O)] + 3 H₂O", "what": "Reduction of Cu(II) with 1 × glycolate, at a net charge of +1, to Cu(I), with no proton", "ligand": {"name": "glycolate", "as_a_neutral_molecule": "C₂H₄O₃", "SMILES_without_its_movable_protons,_and_with_its_donors_numbered": "[O-:1]CC([O-:2])=[O:3]"}, "about": "An equilibrium in water at 25 °C and infinite dilution, of the sort that decides what wet etches, cleans and polishes dissolve and keep in solution. A complex here has one central atom, and is given in its lowest form found, with whatever number of bound waters that has. Ions and ligands are crossed to fill series, so many of these species would really precipitate, polymerise or react further, or form too slowly to be seen, and none of that is considered.", "series": ["Reduction of M(II) with 1 × glycolate, at a net charge of +1, to M(I), with no proton", "Reduction of Cu(II) with 1 × L, at a net charge of +1, to Cu(I), with no proton", "Reduction of Cu(II) with n × glycolate, at a net charge of +2 − n, to Cu(I), with no proton", "Reduction of Cu(II) with 1 × glycolate, at a net charge of q, to Cu(I), with no proton"], "method": {"solvent": "There are two models of the water, both inside a continuum. The fuller one gives each solute 12 explicit outer waters, beyond any that are bound to its centre. The other has no outer waters. The continuum has no hydrogen bonds, and hydrates small or highly charged ions too weakly, so without outer waters a reaction that neutralises charge is often too favourable by many powers of ten.", "structures": "The learned potential OrbMol-v2, with a cheap continuum and corrections from DFT, searched the number of bound waters, the donors, the protons' places, the shape and the conformation. The lowest forms were then relaxed in B3LYP-D4 by PySCF, in C-PCM water with SMD's radii, with def2-SVP on H to F, def2-TZVP on heavier atoms (less the main groups' f functions), and diffuse functions on N, chalcogens and halogens. They were ranked by their free energy in ωB97M-V, the main method, less 8 kJ/mol for each bound water, which is our estimate of its gain from outer waters. The lowest was given outer waters, as were any close second and any likely form with one or two more bound waters, which may last only among outer ones. The lowest of those was then taken, by that method and the potential's vibrations, or by DFT's own where those were in doubt. It's used in every method. The model with no outer waters uses the form from which that cluster was begun, which needn't be its own lowest. Except under its clusters, a species is described below as it is with no outer waters.", "outer_waters": "The learned potential searched about 250 arrangements of the outer waters on that form, and B3LYP-D4 relaxed the whole of the likeliest cluster in which the solute keeps its protons and ligands. Its vibrations are from one-sided differences of DFT's forces, less the potential's estimate of their anharmonic error. A solute X has the chemical potential of X(H₂O)₁₂, less that of (H₂O)₁₂ at a twelfth of the liquid's concentration. One minimum so stands for the liquid's many arrangements. Bound waters may come off as it relaxes, which leaves more than 12 outer ones, and those further ones are subtracted at water's own chemical potential. The solute's conformation isn't searched again among the waters, so it may keep an inner hydrogen bond that they would really open. A free ligand, or an ion with only water's ligands, usually has the mean of two or three independent searches. Any CCSD(T) value with outer waters is ωB97M-V's, plus what CCSD(T) changes in the reaction without them, in which each proton is for this counted as H₃O⁺ less H₂O. There is none if a species has another form among the waters.", "free_energies": "All methods share the terms for nuclear motion: a rigid rotor with B3LYP-D4's unscaled harmonic vibrations, from differences of its forces, with Grimme's free-rotor entropy for modes under about 100 cm⁻¹. Small imaginary wavenumbers, which waters' nearly free turns often give, count as real. The terms include the spin's multiplicity and the symmetry number, which for a complex and its clusters is that of its donors on the nearest ideal polyhedron, halved if it's chiral and its ligand isn't. A linear complex has the whole molecule's, if that is larger. Other forms, conformers and orbital degeneracy aren't counted. Solutes are at 1 mol/L, and water is the pure liquid.", "energies": "Final energies are single points by PySCF, in the def2-TZVPD basis with density fitting, in SMD's continuum of water at 25 °C, with SMD18's radii for Br and I and at least 2 Å for each metal. Elements past Kr have def2's scalar-relativistic core potentials, and there is no other relativity, no spin–orbit coupling and no counterpoise correction. The second continuum is C-PCM, with 1.2 times the van der Waals radii (1.32 Å for H, and at least 2.4 Å for metals) and no surface tensions. The values in a vacuum are on the same structures. There most ions with two or more negative charges don't bind their last electrons, which only the basis holds in. Open shells are unrestricted. Several fillings of the centre's open shell were tried where its levels lie close.", "water": "With outer waters, a water molecule's chemical potential is the step from (H₂O)₁₂ to (H₂O)₁₃, by the means of about 16 searches of each. Without them, it's that of one molecule in the continuum, at 55.34 mol/L.", "protons": "With outer waters, the proton's chemical potential is calculated, as the step from (H₂O)₁₂ to H⁺(H₂O)₁₂. Without them it isn't calculated: its hydration free energy is −1112.5 kJ/mol, which Tissandier and colleagues derived from measurements (as given by Kelly, Cramer and Truhlar, J. Phys. Chem. B 111, 408).", "electrons": "The electron is at the standard hydrogen electrode, with H₂ gas at 1 bar calculated in the same method.", "properties": "Charges, spins and Wiberg's bond orders are of ωB97M-V's orbitals in SMD, in intrinsic atomic orbitals that are built on the free atoms' Hartree–Fock orbitals. The frontier levels are that calculation's too, where the lowest empty one is often a diffuse state, and the dipole is about the centre of mass.", "tests": "Of 464 species that were searched again with twice the starts, 13 came out over 14 kJ/mol lower with outer waters, which is 2.5 powers of ten in a constant, and 13 as much higher. The largest fall was 25 kJ/mol. Of 925 searches of outer waters on ions that had several, 1 ended over 25 kJ/mol above their middle one, or the lower of two. Such a stray is left out, but wouldn't be noticed in a complex with a ligand, which nearly always has only one. In 189 reactions with no outer waters, ωB97M-V/def2-QZVPPD was 2.9 kJ/mol from the main method on average (4.2% of their free energies' mean size). In 189 reactions with no outer waters, ωB97M-V by Psi4 was 0.9 kJ/mol from the main method on average (1.3% of their free energies' mean size).", "runs": "The runs below include those on rival forms, whose warnings needn't apply to the forms that are used."}, "results": [{"model": "with 12 outer waters", "equation": "[Cu(C₂H₃O₃)(H₂O)₄]⁺ + e⁻ ⇌ [Cu(C₂H₃O₃)(H₂O)] + 3 H₂O", "known_error": "Against 76 potentials that were measured, or follow from measured constants, ωB97M-V's values with 12 outer waters were 0.20 V off on average (34% of their mean size), with a mean error of +0.12. The other methods' average misses were: PBE0-D3(BJ) 0.19, r²SCAN-D4 0.31, CCSD(T) 0.08 (on 12). Between like-charged cases that differ only in the ion or the ligand, the 104 changes were off by 35% of their measured mean size, and 96% of the 83 of 0.2 V or more had the right sign. Within one oxidation state, the 46 changes were off by 14% of their measured mean size, and 100% of the 35 of 0.2 V or more had the right sign. The check of ωB97M-V, whose marks were 0.3 V, 50% and 85%, was passed. For the 4 with this case's charges, the mean error was +0.19. For the 12 with this ion, the mean error was −0.09, with a standard deviation of 0.09. Too few have this ligand to give an error for those.", "scatter": "Independent searches of one solute's outer waters scatter by about 6 kJ/mol, which here is a standard deviation of about 0.08 in the value.", "standard potential against the hydrogen electrode, in V": {"ωB97M-V": -0.08, "PBE0-D3(BJ)": 0.16, "r²SCAN-D4": -0.14}, "agreement": "The 3 methods differ in sign, and span 0.30. They share the structures and the model of the water, whose errors aren't in that spread."}, {"model": "with no outer waters", "equation": "[Cu(C₂H₃O₃)(H₂O)₄]⁺ + e⁻ ⇌ [Cu(C₂H₃O₃)(H₂O)] + 3 H₂O", "known_error": "Against 76 potentials that were measured, or follow from measured constants, ωB97M-V's values with no outer waters were 0.47 V off on average (83% of their mean size), with a mean error of +0.43. The other methods' average misses were: PBE0-D3(BJ) 0.36, r²SCAN-D4 0.27, LC-ωPBE-D3(BJ) 0.44, CCSD(T) 0.29 (on 12). Between like-charged cases that differ only in the ion or the ligand, the 104 changes were off by 29% of their measured mean size, and 99% of the 83 of 0.2 V or more had the right sign. Within one oxidation state, the 46 changes were off by 18% of their measured mean size, and 100% of the 35 of 0.2 V or more had the right sign. The check of ωB97M-V, whose marks were 0.3 V, 50% and 85%, was missed. For the 4 with this case's charges, the mean error was +0.48. For the 12 with this ion, the mean error was +0.38, with a standard deviation of 0.18. Too few have this ligand to give an error for those.", "standard potential against the hydrogen electrode, in V": {"ωB97M-V": 0.54, "PBE0-D3(BJ)": 0.38, "r²SCAN-D4": 0.14, "LC-ωPBE-D3(BJ)": 0.63}, "agreement": "The 4 methods agree in sign, and span 0.49, or 91% of ωB97M-V's value. They share the structures and the model of the water, whose errors aren't in that spread.", "in_another_continuum": {"ωB97M-V in C-PCM": 0.58}}], "free_energy's_parts_kJ_per_mol, with H₂ as the reductant": {"ωB97M-V energy in a vacuum": 963.7, "ωB97M-V SMD solvation": 196.7, "the protons' cited hydration": -1112.5, "B3LYP-D4 nuclear motion, with spin and symmetry": -100.4, "total with no outer waters": -52.6, "ωB97M-V change to the model with outer waters": 60.2, "total with 12 outer waters": 7.6}, "second_search": {"about": "The species were searched again, with twice the starts and other random numbers, and their outer waters once more. The record's other values are the first search's.", "equation": "[Cu(C₂H₃O₃)(H₂O)₃]⁺ + e⁻ ⇌ [Cu(C₂H₃O₃)(H₂O)₃]", "ωB97M-V's standard potential against the hydrogen electrode, in V": {"with 12 outer waters": -0.04, "with no outer waters": 0.45}, "ωB97M-V_free_energy_above_the_first_search's_form_with_no_outer_waters_kJ_per_mol": {"[Cu(C₂H₃O₃)(H₂O)₄]⁺": 1.6, "[Cu(C₂H₃O₃)(H₂O)]": 11.0}}, "species": [{"species": "[Cu(C₂H₃O₃)(H₂O)₄]⁺", "spin": "doublet", "spins_tried": ["doublet"], "ωB97M-V_⟨S²⟩": 0.751, "coordination_number": 6, "shape": "octahedral", "opposite_each_other": ["H₂O and H₂O", "H₂O and alcohol OH of C₂H₃O₃", "H₂O and carboxyl O of C₂H₃O₃"], "bonds_to_the_centre": [{"donor": "carboxyl O of C₂H₃O₃", "B3LYP-D4_lengths_Å": [1.933], "ωB97M-V_bond_orders": [0.26]}, {"donor": "alcohol OH of C₂H₃O₃", "B3LYP-D4_lengths_Å": [2.06], "ωB97M-V_bond_orders": [0.15]}, {"donor": "H₂O", "B3LYP-D4_lengths_Å": [2.015, 2.059, 2.341, 2.343], "ωB97M-V_bond_orders": [0.17, 0.15, 0.07, 0.07]}], "ωB97M-V_charges_e": {"Cu": 1.45, "C₂H₃O₃": -0.73, "H₂O, on average": 0.07}, "ωB97M-V_spin_on_the_centre": 0.79, "the_ligands'_movable_protons_are_on": {"alcohol O, bound to the centre": 1}, "most_positive_proton": {"on": "O", "ωB97M-V_charge_e": 0.442, "B3LYP-D4_bond_length_Å": 0.973}, "ωB97M-V_levels_eV": {"highest filled": -10.31, "lowest empty": -0.788}, "ωB97M-V_dipole_D": 20.72, "ωB97M-V_SMD_solvation_energy_kJ_per_mol": -426.6, "B3LYP-D4_zero_point_energy_kJ_per_mol": 402.1, "symmetry_number": 1, "searched": {"relaxations by the learned potential": 176, "constitutions ranked by DFT": 32, "forms that DFT began to relax": 9}, "other_forms": [{"form": "[Cu(C₂H₃O₃)(H₂O)₅]⁺", "spin": "doublet", "shape": "octahedral", "donors": {"carboxyl O of C₂H₃O₃": 1, "H₂O": 5}, "the_ligands'_movable_protons_are_on": {"alcohol O": 1}, "free_energy_above_it_with_no_outer_waters_kJ_per_mol": {"ωB97M-V": 4.1, "PBE0-D3(BJ)": 0.6, "r²SCAN-D4": -0.8, "LC-ωPBE-D3(BJ)": 6.9}}, {"form": "[Cu(C₂H₃O₃)(H₂O)₃]⁺", "spin": "doublet", "shape": "square pyramidal", "donors": {"alcohol OH of C₂H₃O₃": 1, "carboxyl O of C₂H₃O₃": 1, "H₂O": 3}, "the_ligands'_movable_protons_are_on": {"alcohol O, bound to the centre": 1}, "free_energy_above_it_with_no_outer_waters_kJ_per_mol": {"ωB97M-V": 0.1, "PBE0-D3(BJ)": -3.0, "r²SCAN-D4": 0.0, "LC-ωPBE-D3(BJ)": -5.7}}], "B3LYP-D4_harmonic_wavenumbers_cm⁻¹": "47 56 65 68 79 92 100 105 115 120 126 130 143 148 175 204 239 262 284 301 355 376 377 385 401 446 487 513 554 571 631 653 725 925 1000 1052 1199 1272 1355 1403 1438 1573 1578 1582 1584 1657 3074 3138 3733 3739 3763 3763 3768 3806 3814 3841 3842", "B3LYP-D4_atoms_Å": "Cu 0.000 0.000 0.000; O -1.207 -0.523 -1.585; C -0.918 0.266 -2.749; C -0.004 1.430 -2.381; O 0.478 1.449 -1.186; O 0.241 2.290 -3.234; H -0.409 -0.347 -3.508; H -1.853 0.659 -3.174; O -0.563 -1.581 1.114; O 1.681 -1.388 -0.854; O 1.253 0.725 1.464; O -1.815 1.168 0.911; H -2.668 0.723 0.782; H -1.204 -1.347 1.808; H 2.522 -1.280 -0.382; H 0.950 0.536 2.368; H -1.764 1.328 1.867; H -1.207 -1.469 -1.802; H 1.480 -2.334 -0.780; H 0.169 -2.028 1.572; H 1.353 1.691 1.421", "forms_compared_with_outer_waters": {"about": "Each is from its own search, and as DFT left it. Their free energies are by ωB97M-V and the learned potential's vibrations, and are unsure by about 10 kJ/mol. ", "forms": [{"form": "[Cu(C₂H₃O₃)(H₂O)₄]⁺", "spin": "doublet", "shape": "octahedral", "donors": {"alcohol OH of C₂H₃O₃": 1, "carboxyl O of C₂H₃O₃": 1, "H₂O": 4}, "the_ligands'_movable_protons_are_on": {"alcohol O, bound to the centre": 1}, "free_energy_kJ_per_mol": 0}, {"form": "[Cu(C₂H₃O₃)(H₂O)₅]⁺", "spin": "doublet", "shape": "octahedral", "donors": {"carboxyl O of C₂H₃O₃": 1, "H₂O": 5}, "the_ligands'_movable_protons_are_on": {"alcohol O": 1}, "free_energy_kJ_per_mol": 24}]}, "its_clusters_with_outer_waters": [{"hydrogen_bonds_given_to_the_outer_waters": 8, "hydrogen_bonds_taken_from_them": 4, "ωB97M-V_charge_on_them_e": 0.37, "B3LYP-D4_bonds_to_the_centre_Å": {"carboxyl O of C₂H₃O₃": [1.946], "alcohol OH of C₂H₃O₃": [2.023], "H₂O": [2.007, 2.016, 2.403, 2.5]}, "ωB97M-V_chemical_potential_less_that_with_no_outer_waters_kJ_per_mol": -35.8}], "the_first_cluster's_B3LYP-D4_atoms_Å": "Cu 0.000 0.000 0.000; O -1.061 -0.638 -1.600; C -0.526 -0.141 -2.825; C 0.472 0.975 -2.555; O 0.775 1.195 -1.326; O 0.961 1.622 -3.495; H -0.005 -0.942 -3.374; H -1.333 0.252 -3.464; O -0.865 -1.215 1.344; O 1.674 -1.736 -0.659; O 1.326 0.623 1.385; O -1.619 1.712 0.473; H -2.042 1.674 1.359; H -1.871 -1.186 1.302; H 2.493 -1.553 -0.174; H 0.908 0.794 2.255; H -1.088 2.538 0.426; H -1.200 -1.646 -1.653; H 1.305 -2.540 -0.237; H -0.644 -0.867 2.244; H 1.893 1.396 1.117; O -4.666 -0.551 -0.971; H -4.204 0.271 -1.290; H -5.607 -0.326 -0.928; O -4.099 -3.293 -1.173; H -4.313 -2.334 -1.184; H -4.158 -3.541 -0.226; O -3.497 -1.113 1.441; H -3.781 -2.035 1.630; H -3.944 -0.874 0.591; O 3.049 2.513 0.542; H 3.024 3.374 0.987; H 3.008 2.722 -0.423; O -2.841 1.110 2.888; H -3.243 0.296 2.500; H -3.555 1.586 3.338; O -1.434 -3.182 -1.730; H -0.955 -3.529 -0.944; H -2.399 -3.287 -1.525; O -3.290 1.665 -1.667; H -3.839 2.463 -1.641; H -2.692 1.733 -0.878; O -0.328 0.299 3.552; H -0.170 0.026 4.468; H -1.238 0.681 3.523; O 3.061 3.061 -2.201; H 2.961 4.005 -2.396; H 2.318 2.623 -2.678; O 0.058 -3.665 0.544; H 0.171 -4.390 1.176; H -0.310 -2.902 1.047; O 0.119 3.714 -0.258; H 0.538 2.952 -0.711; H 0.785 4.006 0.383; O -4.144 -3.804 1.626; H -3.436 -4.379 1.958; H -4.955 -4.131 2.047"}, {"species": "[Cu(C₂H₃O₃)(H₂O)]", "spin": "singlet", "coordination_number": 3, "shape": "distorted T-shaped", "opposite_each_other": ["H₂O and carboxyl O of C₂H₃O₃"], "bonds_to_the_centre": [{"donor": "carboxyl O of C₂H₃O₃", "B3LYP-D4_lengths_Å": [1.911], "ωB97M-V_bond_orders": [0.22]}, {"donor": "alcohol OH of C₂H₃O₃", "B3LYP-D4_lengths_Å": [2.402], "ωB97M-V_bond_orders": [0.04]}, {"donor": "H₂O", "B3LYP-D4_lengths_Å": [1.941], "ωB97M-V_bond_orders": [0.19]}], "ωB97M-V_charges_e": {"Cu": 0.74, "C₂H₃O₃": -0.84, "H₂O": 0.1}, "the_ligands'_movable_protons_are_on": {"alcohol O, bound to the centre": 1}, "most_positive_proton": {"on": "O", "ωB97M-V_charge_e": 0.444, "B3LYP-D4_bond_length_Å": 0.972}, "ωB97M-V_levels_eV": {"highest filled": -8.807, "lowest empty": 0.57}, "ωB97M-V_dipole_D": 14.37, "ωB97M-V_SMD_solvation_energy_kJ_per_mol": -137.5, "B3LYP-D4_zero_point_energy_kJ_per_mol": 211.1, "symmetry_number": 1, "searched": {"relaxations by the learned potential": 176, "constitutions ranked by DFT": 27, "forms that DFT began to relax": 9}, "other_forms": [{"form": "[Cu(C₂H₃O₃)(H₂O)₂]", "spin": "singlet", "shape": "T-shaped", "donors": {"carboxyl O of C₂H₃O₃": 1, "H₂O": 2}, "the_ligands'_movable_protons_are_on": {"alcohol O": 1}, "free_energy_above_it_with_no_outer_waters_kJ_per_mol": {"ωB97M-V": 1.0, "PBE0-D3(BJ)": -1.2, "r²SCAN-D4": -2.8, "LC-ωPBE-D3(BJ)": 3.9}}], "B3LYP-D4_harmonic_wavenumbers_cm⁻¹": "52 75 88 95 124 148 247 359 396 427 449 519 576 623 718 929 973 1074 1180 1346 1354 1397 1431 1581 1621 3063 3126 3739 3777 3806", "B3LYP-D4_atoms_Å": "Cu 0.000 0.000 0.000; O -1.892 1.112 -0.978; C -1.874 0.672 -2.331; C -0.967 -0.536 -2.593; O -0.164 -0.917 -1.668; O -1.035 -1.073 -3.712; H -2.888 0.432 -2.685; H -1.488 1.501 -2.947; O 0.485 0.736 1.729; H 0.975 0.139 2.319; H -0.256 1.077 2.258; H -2.603 0.654 -0.505", "forms_compared_with_outer_waters": {"about": "Each is from its own search, and as DFT left it. Their free energies are by ωB97M-V and the learned potential's vibrations, and are unsure by about 10 kJ/mol. ", "forms": [{"form": "[Cu(C₂H₃O₃)(H₂O)]", "spin": "singlet", "shape": "T-shaped", "donors": {"alcohol OH of C₂H₃O₃": 1, "carboxyl O of C₂H₃O₃": 1, "H₂O": 1}, "the_ligands'_movable_protons_are_on": {"alcohol O, bound to the centre": 1}, "free_energy_kJ_per_mol": 0}, {"form": "[Cu(C₂H₃O₃)(H₂O)₂]", "spin": "singlet", "shape": "T-shaped", "donors": {"carboxyl O of C₂H₃O₃": 1, "H₂O": 2}, "the_ligands'_movable_protons_are_on": {"alcohol O": 1}, "free_energy_kJ_per_mol": 9}]}, "its_clusters_with_outer_waters": [{"hydrogen_bonds_given_to_the_outer_waters": 3, "hydrogen_bonds_taken_from_them": 4, "ωB97M-V_charge_on_them_e": 0.04, "B3LYP-D4_bonds_to_the_centre_Å": {"carboxyl O of C₂H₃O₃": [1.932], "alcohol OH of C₂H₃O₃": [2.361], "H₂O": [1.907]}, "ωB97M-V_chemical_potential_less_that_with_no_outer_waters_kJ_per_mol": -9.8}], "the_first_cluster's_B3LYP-D4_atoms_Å": "Cu 0.000 0.000 0.000; O -1.988 1.181 -0.477; C -2.316 0.859 -1.814; C -1.505 -0.308 -2.381; O -0.483 -0.720 -1.727; O -1.865 -0.794 -3.471; H -3.385 0.614 -1.915; H -2.110 1.734 -2.451; O 0.715 0.238 1.752; H 1.604 -0.168 1.978; H 0.534 1.102 2.225; H -2.558 0.650 0.156; O -1.078 3.539 0.531; H -1.467 2.735 0.108; H -1.812 4.167 0.608; O 2.832 -1.235 2.257; H 2.683 -1.865 1.510; H 2.486 -1.717 3.044; O -0.672 -3.024 -4.474; H 0.245 -2.797 -4.688; H -1.058 -2.193 -4.087; O -0.219 2.421 2.905; H -1.011 1.953 3.253; H -0.543 2.894 2.100; O -0.782 -5.022 -2.608; H -0.049 -5.632 -2.777; H -0.719 -4.338 -3.324; O -0.326 -3.239 -0.587; H -0.476 -3.963 -1.246; H -0.401 -2.412 -1.113; O 1.542 -2.618 4.314; H 0.650 -2.275 4.066; H 1.688 -2.313 5.222; O -3.410 -0.235 1.228; H -3.020 -1.140 1.234; H -3.159 0.148 2.097; O -2.196 -2.753 1.335; H -2.752 -3.533 1.475; H -1.551 -3.000 0.621; O 2.317 -3.039 0.217; H 2.809 -2.843 -0.595; H 1.375 -3.124 -0.072; O -0.785 -1.481 3.347; H -1.301 -2.039 2.719; H -0.253 -0.900 2.755; O -2.362 0.747 3.655; H -2.888 0.821 4.466; H -1.850 -0.096 3.736"}], "run_times": ["a search by a learned potential (OrbMol-v2, with a cheap continuum), with single points and forces by B3LYP-D4 in C-PCM water in PySCF, 2 runs (18 to 24 atoms): 464 to 888 s each on 8 vCPUs (AMD EPYC).", "relaxation of the likeliest forms by B3LYP-D4 in C-PCM water, in PySCF, 2 runs (24 atoms): 689 to 1,062 s each on 16 vCPUs (AMD EPYC, Intel Xeon).", "a search by a learned potential (OrbMol-v2, with a cheap continuum), with single points by B3LYP-D4 in C-PCM water in PySCF (3 atoms): 18 s on 8 vCPUs (AMD EPYC).", "relaxation of the likeliest forms by B3LYP-D4 in C-PCM water, in PySCF (3 atoms): 17 s on 4 vCPUs (AMD EPYC).", "vibrations by B3LYP-D4 in C-PCM water, in PySCF, 5 runs (2 to 12 atoms): 5 to 503 s each on 4 vCPUs (AMD EPYC, Intel Xeon).", "def2-TZVPD single points in PySCF, in four functionals in SMD water, and in ωB97M-V also in C-PCM and a vacuum, 19 runs (2 to 24 atoms): 5 to 1,604 s each on 4 vCPUs (AMD EPYC, Intel Xeon).", "vibrations by B3LYP-D4 in C-PCM water, in PySCF, 9 runs (15 to 24 atoms): 183 to 1,001 s each on 16 vCPUs (AMD EPYC, Intel Xeon).", "a search of outer waters by a learned potential (OrbMol-v2, with a cheap continuum), 9 runs (48 to 60 atoms): 518 to 1,234 s each on 32 vCPUs (AMD EPYC, Intel Xeon).", "relaxation with outer waters by B3LYP-D4 in C-PCM water, in PySCF, 3 runs (57 to 60 atoms): 912 to 1,507 s each on 32 vCPUs (AMD EPYC).", "def2-TZVPD single points in PySCF, in three functionals in SMD water, 6 runs (54 to 60 atoms): 783 to 1,341 s each on 32 vCPUs (AMD EPYC, Intel Xeon).", "vibrations with outer waters by B3LYP-D4 in C-PCM water, in PySCF, 11 runs (48 to 57 atoms): 1,271 to 2,441 s each on 32 vCPUs (AMD EPYC, Intel Xeon).", "relaxation of the likeliest forms by B3LYP-D4 in C-PCM water, in PySCF, 3 runs (12 to 18 atoms): 163 to 661 s each on 8 vCPUs (AMD EPYC, Intel Xeon).", "a search for forms with more bound waters by a learned potential (OrbMol-v2, with a cheap continuum), with single points by B3LYP-D4 in C-PCM water in PySCF (18 atoms): 62 s on 8 vCPUs (AMD EPYC).", "relaxation with outer waters by B3LYP-D4 in C-PCM water, in PySCF, 6 runs (48 to 54 atoms): 656 to 2,346 s each on 16 vCPUs (AMD EPYC, Intel Xeon).", "def2-TZVPD single points in PySCF, in three functionals in SMD water, 3 runs (48 to 51 atoms): 997 to 1,170 s each on 16 vCPUs (AMD EPYC, Intel Xeon).", "a search by a learned potential (OrbMol-v2, with a cheap continuum), with single points and forces by B3LYP-D4 in C-PCM water in PySCF, 2 runs (18 to 24 atoms): 286 to 945 s each on 16 vCPUs (AMD EPYC).", "relaxation by B3LYP-D4 in C-PCM water, in PySCF (2 atoms): 17 s on 4 vCPUs (AMD EPYC)."]}